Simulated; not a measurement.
{"formula": "RuPS", "space_group": "P2_1/c", "property": "point defect", "of": {"defect": "N on S's site"}, "method": {"name": "r²SCAN supercell at one k-point, searched from several starting structures in PBEsol, corrected for its size, and set against HSE06's band edges", "program": "VASP 6.6.1, with our DFT code for the band edges and the permittivity, and pydefect 0.10.1 for the correction", "known_error": "Twenty-four acceptors' levels were 0.26 eV from measured ones on average, and mostly too deep; formation energies were 0.5 eV off for Schottky and Frenkel pairs, nearly all in halides, and a like calculation of neutral oxygen vacancies was 0.8 eV off."}, "notes": ["Charges from +3 to −1 were calculated, in a supercell of 72 atoms whose images lie 11.0 Å apart. There, at one mean-value k-point, away from Γ, VASP relaxed 15 defect structures with PBEsol, and then, with r²SCAN, the best at each charge that the defect held. A relaxation stops, often at its first step in the second functional, once it is predicted to gain under 4 meV more in the first or 8 meV in the second, and that gain is counted. One that runs out of steps may have up to 50 meV left. The size correction (after Kumagai and Oba) uses a static permittivity of 22 to 25 by axis.", "This method has missed carriers that trap themselves on low-spin Co in its oxides, so it may miss one on Ru here, and a level near a band edge may in truth be deeper.", "N₂ is taken as no richer than at 1000 K and 1 bar, and all else is at 0 K."], "caution": "Some of these results are doubtful; see the notes after them.", "structure": {"cell": {"a": 5.747, "b": 5.772, "c": 5.812, "beta": 110.7}, "sites": [["Ru", "4e", 0.226, 0.0023, 0.2073], ["P", "4e", 0.3489, 0.1216, 0.6278], ["S", "4e", 0.1646, 0.6211, 0.309]], "relaxed_in": "r²SCAN", "starting_structure": "a calculated one from the Materials Project"}, "values": {"host_band_gap_eV": 1.24, "stable_charges": [1, 0, -1], "transition_levels": [{"charges": "+1/0", "above_valence_band_eV": null, "below_conduction_band_eV": null}, {"charges": "0/-1", "above_valence_band_eV": null, "below_conduction_band_eV": null}], "formation_energy_with_fermi_level_at_valence_band_top_eV": {"+3": 3.09, "+2": 2.63, "+1": 2.33, "0": null, "-1": 3.39}, "formation_energy_with_fermi_level_in_mid_gap_eV": 2.77, "growth_for_these_energies": {"favours_the_defect": "most", "chemical_potentials_from_elements_at_0_K_eV": {"N": -1.03, "S": -0.83}, "in_equilibrium_with": ["the phases into which the crystal would decompose, in its place", "N₂ gas at 1000 K and 1 bar", "solid RuP₂ from the Materials Project", "solid RuS₂ from the Materials Project", "solid RuP from the Materials Project"]}, "unpaired_electrons": {"+1": 0, "0": 1, "-1": 0}}, "ground_state": {"method": "r²SCAN", "program": "our DFT code", "energy_above_hull_meV_per_atom": 92, "magnetic_order": "none"}, "notes_on_the_results": {"notes": ["Aligned by the mean electrostatic potential, HSE06's valence-band top lies 0.44 eV below r²SCAN's, and its conduction-band bottom 0.10 eV above r²SCAN's, whose gap is 0.69 eV with the supercell's settings. Unless it is said below, a deep level stays put while those edges move, so its depth changes by that edge's shift.", "At a charge of −1, it has 1 P at 1.80 Å and 3 Ru at 2.22 to 2.36 Å, where S had 1 P at 2.23 Å and 3 Ru at 2.33 Å. At a charge of 0, with one unpaired electron and 52% of the atoms' spin on two Ru, it has 1 P at 1.74 Å and 3 Ru at 2.20 to 2.40 Å, where S had 1 P at 2.23 Å and 3 Ru at 2.33 Å. At a charge of +1, it has 1 P at 1.71 Å and 3 Ru at 2.18 to 2.40 Å, where S had 1 P at 2.23 Å and 3 Ru at 2.33 Å.", "These energies put the crystal 12 meV per atom above its competing phases of other formulas, which is within the functional's error, so it is taken as level with them, which narrows the chemical potentials' range or fixes them.", "At a charge of 0 the defect can capture an electron from the conduction-band bottom, which frees 0.70 eV. Its luminescence isn't settled, since its level (0/−1) turns on whether one of its orbitals moves with a band edge, which is in doubt, so these numbers are only for information. The atoms then move, by 1.5 amu^½ Å in mass-weighted distance, and give 0.24 eV to phonons, so the emission peaks at 0.47 eV. Of that relaxation, 0.03 eV is the correction for the cell's size, mostly for the ions' polarisation beyond it. The motion and its forces are only those within the cell. By the forces that set off that motion, the phonons' mean energy is 36 meV, and so the Huang–Rhys factor is 6.6. That makes the band 0.22 eV wide at half its height in the cold, and 0.28 eV at 300 K. The two states' parabolas cross 0.23 eV up, which is the classical barrier to capture without light. Any error in HSE06's gap passes into these energies.", "These numbers aren't settled, and are only for information. With the Fermi level at the valence-band top, the formation energy came out at 2.85 eV at a charge of 0. Counted from the valence-band top, the runs put the level (+1/0) at 0.53 eV and the level (0/−1) at 0.54 eV.", "The energy at a charge of 0 and the levels beside it aren't settled, since they turn on whether one of its orbitals shifts with a band edge from r²SCAN to HSE06. At a charge of +3 and +2, where it isn't stable, the last carriers may be the band's own, which only so small a cell holds near the defect. Only the nearest neighbours are listed, so longer bonds may be left out.", "The remaining notes are on the crystal's structure and ground state.", "The crystal lies 92 meV per atom above another structure of this formula, one from our own calculations in space group P2_1/c too but with its atoms arranged differently.", "At its size, the gap in r²SCAN is typically 20 to 40% too narrow, by our tests, and can be under half the real one."]}, "run_times": {"this_property": ["Our DFT code, r²SCAN single point (12 atoms, 48 k-points): 8 s on 4 vCPUs (AMD EPYC).", "Our DFT code, HSE06 single point with band energies (12 atoms, 90 k-points, bands at 5 k-points): 2.1 min on 16 vCPUs (AMD EPYC).", "Our DFT code, r²SCAN single point with band energies (12 atoms, 96 k-points, bands at 4 k-points): 9 s on 4 vCPUs (AMD EPYC).", "Our DFT code, r²SCAN DFPT Γ-point phonons, permittivity and Born charges with their ground state (12 atoms, 150 k-points, further k-points of its own for the field's response): 54 s on 16 vCPUs (AMD EPYC).", "pydefect, finite-size charge corrections, 19 runs: 2 to 4 s each on 4 vCPUs, summing to 44 s.", "Its runs, timed or not, include those on the perfect crystal, and any on an element, but not those behind its hull of competing phases."]}}